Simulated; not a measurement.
{"formula": "Li2Tl", "space_group": "Cmcm", "property": "vacancy", "of": {"defect": "Tl vacancy", "charge": 0}, "method": {"name": "r²SCAN supercell, relaxed in a fixed cell", "program": "dft", "known_error": "In 25 pure metals the vacancy's energy was 0.3 eV from the measured one on average and up to 1.1 eV off; no alloy or metallic compound was checked, and of magnetic compounds only two oxides, whose O vacancies were 0.3 and 0.9 eV too high."}, "notes": ["It is in a supercell of 48 atoms that repeats every 9.6 Å.", "Its cell was run without spin, so no moment was looked for.", "In the compound the chemical potential of Tl is at most its element's, and wherever it is lower, the vacancy costs less by as much.", "The values leave out spin–orbit coupling."], "caution": "The crystal's structure or ground state is in some doubt; see the notes after the results.", "values": {"formation_energy_with_its_atom_put_in_its_element_eV": 1.25, "the_same_with_no_atom_moved_eV": 1.46, "element_as": "hcp Tl (space group P6_3/mmc)", "change_of_net_moment_muB": null}, "structure": {"cell": {"a": 4.724, "b": 10.07, "c": 4.78}, "sites": [["Li", "4c", 0, 0.0835, 0.25], ["Li", "4c", 0, 0.7424, 0.25], ["Tl", "4c", 0, 0.405, 0.25]], "relaxed_in": "r²SCAN", "starting_structure": "a calculated one from the Materials Project"}, "ground_state": {"method": "r²SCAN", "program": "dft", "energy_above_hull_meV_per_atom": 0, "magnetic_order": "none"}, "notes_on_the_results": {"notes": ["Relaxing moves the nearest atoms: 11 Li by between 0.26 Å inwards and 0.20 Å outwards; 2 Tl by 0.19 Å inwards.", "A learned potential (PET-OMat) gave DFT its first guess, and found no other low minimum by pushing the atoms around this vacancy.", "The remaining notes are on the crystal's structure and ground state.", "Learned potentials relaxed some other structures of this formula and put them higher, and DFT didn't calculate them, so one may still be lower."]}, "run_times": {"this_property": ["The learned potential PET-OMat, relaxations of a supercell with a vacancy (47 atoms, 1 defect position): 33 s on 16 vCPUs (AMD EPYC).", "r²SCAN relaxation in a fixed cell, 2 runs (3×3×3 k-mesh, 4 steps): 19 s (48 atoms) and 21 s (47 atoms) on 16 vCPUs (AMD EPYC).", "r²SCAN single point, 3 runs: from 13 s (6 atoms, 1,152 k-points) to 42 s (47 atoms, 144 k-points) on 16 vCPUs (AMD EPYC), summing to 69 s.", "r²SCAN single point (6 atoms, 216 k-points): 10 s on 4 vCPUs (AMD EPYC).", "Together these used 39 vCPU-minutes.", "Its runs, timed or not, include those on the perfect crystal, but not any shared ones behind its element's energy."]}}